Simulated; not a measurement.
{"formula": "RbBaCrO4", "space_group": "Pnma", "property": "orbital make-up of the electronic states", "method": {"name": "r²SCAN+U (U = 1 eV on Cr), with Löwdin's projections of the states", "program": "our DFT code", "known_error": "In our tests on eleven compounds of Cr to Ni, VASP's U, which acts on other orbitals than our DFT code's, gave the d states 1 to 9 points more of the valence edge, in one made the lowest empty state another band's, and moved the d states' centre up by up to 0.4 eV and the anion's p down by up to 0.6 in the five where those were compared, while another choice of orbitals often changes a share by 10 to 60% of itself."}, "notes": ["Our DFT code projects the states on free atoms' orbitals, made orthogonal by Löwdin's method, and our own script averages over energy, so counts and shares are approximate.", "A shell's centre is the mean energy of the middle 80% of its filled states, over all its element's atoms, and its marks are the means around their 10% and 90% points. Its count includes its share of the bonds, so a formally empty shell has one too.", "What a shell has below the lowest energy that is counted, as in the 2s bands of N, O and F, is left out, so its count can be short.", "Energies are from the valence-band top, and states are counted down to −12 eV, or −17 for Rb 4p and Ba 5p. A shell may have gaps between its marks, so its centre is a mean and needn't be a level. Weight in a distant band can pull a mark far out, and the centre too.", "The U lowers the filled states of the shell that it acts on and raises the empty ones, so these figures depend on its size.", "The shares of the highest filled and the lowest empty state are means over any states that are degenerate with them. Those within 0.3 eV can differ, since a flatter band nearby can outweigh that state.", "The rest of the states lies in shells that aren't named, such as most elements' outer s, or in no orbital, as between the atoms. Most metals' empty p shells aren't projected on, so their neighbours' counts and shares take in part of that weight.", "The empty d shell of Ba is projected on for the shares, and not for the counts.", "The d shell of Ba is wide enough to take in part of the neighbours' states, so its weight in the filled states can be too high.", "These states are calculated without spin–orbit coupling, which would split Ba 5p and Rb 4p.", "The remaining notes are on the crystal's structure and ground state.", "r²SCAN+U can choose the wrong magnetic order, or give one to a crystal that really has none."], "caution": "The crystal's structure or ground state is in some doubt; see the notes after the results.", "values": {"filled_shells": {"Rb 4p": {"electrons_per_atom": 6.0, "centre_eV": -11.25, "lower_mark_eV": -11.3, "upper_mark_eV": -11.1}, "Ba 5p": {"electrons_per_atom": 5.9, "centre_eV": -12.57, "lower_mark_eV": -12.7, "upper_mark_eV": -11.7}, "Cr 3d": {"electrons_per_atom": 4.0, "centre_eV": -5.14, "lower_mark_eV": -5.8, "upper_mark_eV": -1.8}, "O 2p": {"electrons_per_atom": 4.9, "centre_eV": -4.08, "lower_mark_eV": -5.5, "upper_mark_eV": -2.8}}, "shares_within_0.3_eV_of_the_valence_band_top_percent": {"O 2p": 46, "Cr 3d": 46, "Ba 5d": 2, "the rest": 5}, "shares_within_0.3_eV_of_the_conduction_band_bottom_percent": {"Cr 3d": 55, "O 2p": 37, "Ba 5d": 2, "the rest": 6}, "shares_of_the_highest_filled_state_percent": {"O 2p": 51, "Cr 3d": 44, "the rest": 4}, "shares_of_the_lowest_empty_state_percent": {"Cr 3d": 58, "O 2p": 31, "Ba 5d": 7, "the rest": 5}, "other_spins_edge_below_the_valence_band_top_eV": 2.51, "other_spins_edge_above_the_conduction_band_bottom_eV": 0.85, "top_and_bottom_have_opposite_spins": false}, "structure": {"cell": {"a": 7.884, "b": 5.899, "c": 10.393}, "sites": [["Rb", "4c", 0.1552, 0.25, 0.084], ["Ba", "4c", 0.4937, 0.25, 0.8069], ["Cr", "4c", 0.2293, 0.25, 0.4167], ["O", "4c", 0.0152, 0.25, 0.4259], ["O", "4c", 0.3007, 0.25, 0.5717], ["O", "8d", 0.2027, 0.5156, 0.8365]], "relaxed_in": "r²SCAN+U (U = 1 eV on Cr)", "starting_structure": "a guess, made by putting other elements into another crystal's structure, and relaxing or resizing it with learned potentials"}, "ground_state": {"method": "r²SCAN+U", "program": "our DFT code", "energy_above_hull_meV_per_atom": 0, "magnetic_order": "ferromagnetic", "kind_of_order_is_decided_in_this_method": false}, "notes_on_the_results": {"notes": ["The highest energy at which Rb 4p holds most of the states is −11.07 eV, and the next band begins 5.05 eV above that. The highest energy at which Ba 5p holds most of the states is −12.37 eV, and the next band begins 0.95 eV above that.", "The remaining notes are on the crystal's structure and ground state.", "The magnetic order is undecided, since the lowest states are too close to rank with confidence.", "The gap depends on the order: in r²SCAN+U and on the same k-points, another state, with opposed spins and no net moment, has a gap that is 0.29 eV wider.", "The electrons with a U may settle in several states, and this is the lowest that a search found in this cell.", "In our tests on oxides of tetravalent or pentavalent Cr, so narrow a gap in r²SCAN with a U was typically a quarter of HSE06's. So it may be several times too narrow, though the only one that we could set against measurement was too wide."]}, "run_times": {"this_property": ["Our DFT code, r²SCAN+U single point with density of states, 2 runs (28 atoms, 60 k-points, 420-point k-mesh for the density of states, spin-polarised): 3.8 to 4.3 min each on 16 vCPUs (Intel Xeon).", "Of these, the runs added for the analysis of the shells (methods run: r²SCAN+U) used 61 vCPU-minutes.", "Of these, the runs added for the analysis of the band edges (methods run: r²SCAN+U) used 70 vCPU-minutes.", "A calculation may also rest on runs that weren't added for it."]}}